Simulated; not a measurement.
{"fragment": "Al(acac)(CH3)2", "formula": "AlC7H13O2", "abbreviations": {"acac": "acetylacetonate, C5H7O2"}, "face": "RhAl(110)", "about": "Part of a network of reactions for the thermal atomic layer deposition of RhAl on itself. The slab was cut from the crystal at rev-vdW-DF2's lattice (a = 2.990 Å), and is 6.4 Å thick, with its lowest 50% of atoms held and Al and Rh outermost. In rev-vdW-DF2 it had the lowest surface energy of 8 endings of 5 low-index faces that aren't polar, each in its smallest cell, at chemical potentials midway between those of the film's equilibria with its two neighbouring solids. In rev-vdW-DF2's tests of this slab with Cl, CO and an adatom, a finer k-mesh than the energies' moved an energy of adsorption by up to 0.04 eV (2.3%), a wider cell (where the site was the same) by 0.009 eV (0.5%), and more held layers by 0.06 eV (3.7%), where the percentages are of those energies' mean size.", "method": "Plane-wave PAW DFT. rev-vdW-DF2 made the structures and vibrations, from starts that learned potentials proposed, and r²SCAN+rVV10, optB88-vdW and RPBE are single points on those structures. optB88-vdW is close kin to rev-vdW-DF2, so their agreement shows little, and RPBE has no dispersion, so it binds large fragments too weakly. A star marks what is adsorbed. Each fragment is alone in its cell on a clean face, where a film that grows is crowded and rough. Energies are electronic, with no zero-point energy unless they say so. The slab is Al56Rh56, with its lowest 56 atoms held, in a cell of 1.77 nm² by 25 Å, with a dipole correction. Its k-mesh is 2×2 shifted for structures and 2×2 shifted for energies, which are extrapolated from a Gaussian smearing of 0.2 eV. Each energy had a search for lower electronic states. rev-vdW-DF2's also tested for a magnet, and the other methods have spin only where it found one. Free molecules and solids were relaxed in rev-vdW-DF2 too, in cells and meshes of their own, and each method has one cutoff for them and the slab. Atoms count as bonded within 1.22 times the sum of their covalent radii plus 0.1 Å, and hollows of different stacking aren't told apart. Wavenumbers are with the slab held still, so by the reduced mass the stretch of a bond to one of its atoms is too low, by up to about half where that atom is much the lighter.", "search": "The learned potential PET-MAD relaxed 112 starts, which were made by docking it at random sites. It then tried 96 changes to the lowest. Another learned potential relaxed 144 more starts. DFT relaxed 4 of the proposed structures.", "known_errors": ["Against 9 binding energies of H, O and small molecules on Ru, Rh and Ir, derived from measurements, the mean absolute error was 0.33 eV (29% of the mean size) in rev-vdW-DF2, 0.49 (43%) in r²SCAN+rVV10, 0.33 (29%) in optB88-vdW and 0.29 (25%) in RPBE. In rev-vdW-DF2, all of them were too strong. RPBE's error is mostly that of NH₃ and two alkanes, which it binds too weakly or not at all. In rev-vdW-DF2, 7 differences between them of over 0.2 eV (0.61 on average) were 25% off, and 100% had the right sign. So rev-vdW-DF2 missed our pass mark (0.2 eV and 25%, with differences under 50% off and 85% right in sign). Trends between faces are barely tested. No measured case had a halogen, a precursor or a large ligand, or was on Mo or a compound.", "In all 26 whole reactions that were checked against tabulated enthalpies (of metal halides, carbonyls and RuO₄), all four methods put the way from the gaseous precursor to the film too far uphill, by a mean 1.6 to 1.9 eV a molecule (47% to 57% of the mean size). Their spread doesn't show this error, and how it's shared among the steps is unknown.", "A random 75 early fragments were searched again, about three times as hard and from another seed. In rev-vdW-DF2 that found a state over 0.1 eV lower (3% of a mean formation energy) in 6 of them, by at most 0.8 eV. The larger ones among them had had about 50 to 65 starts on PET-MAD, where later ones have 112."], "first_starts_that_became_something_else_on_PET-MAD": {"Al(acac)(CH3)* + CH3*": 19}, "adsorption_energy_eV": {"reaction": "Al(acac)(CH3)2(g) → Al(acac)(CH3)2*", "rev-vdW-DF2": -1.53, "r²SCAN+rVV10": -1.85, "optB88-vdW": -1.54, "RPBE": 0.82, "range": "2.67 eV, 186% of their mean size (0.32 eV without RPBE)", "signs": "differ, but only by RPBE's"}, "formation_energy_eV": {"reaction": "Al(solid) + 7 CH4(g) + 2 H2O(g) → Al(acac)(CH3)2* + 9.5 H2(g)", "rev-vdW-DF2": 3.14, "r²SCAN+rVV10": 3.52, "optB88-vdW": 2.77, "RPBE": 6.62, "range": "3.85 eV, 96% of their mean size (0.75 eV without RPBE)", "signs": "agree"}, "desorption": {"about": "Whole, by detailed balance with an ideal gas, assuming that every collision sticks with no barrier, on 15 sites a nm². It may react sooner. The adsorbate's atoms vibrate harmonically on a rigid slab, with imaginary modes and those under 50 cm⁻¹ raised to that, which understates the entropy of what is loosely bound.", "°C": [200, 300, 400], "rev-vdW-DF2_zero_point_change_on_adsorbing_eV": -0.03, "free_energy_of_adsorption_at_10_Pa_eV": {"rev-vdW-DF2": [0.11, 0.47, 0.81], "r²SCAN+rVV10": [-0.21, 0.15, 0.5], "optB88-vdW": [0.1, 0.46, 0.8]}, "log10_rate_constant_per_s": {"rev-vdW-DF2": [5.0, 7.9, 9.8], "r²SCAN+rVV10": [1.6, 5.1, 7.4], "optB88-vdW": [4.9, 7.8, 9.8], "range": [3.4, 2.8, 2.4]}, "unbound_at_this_structure_or_too_weakly_bound_for_a_rate_in": ["RPBE"]}, "in_rev-vdW-DF2": {"bonded": "C to 1 Rh (×2); O to 1 Al (×2); C to 1 Al and 1 Rh", "bonds_to_the_slab_Å": {"C14–Rh(s)": [2.18], "O15–Al(s)": [1.94], "C16–Rh(s)": [2.23], "C18–Rh(s)": [2.21], "C18–Al(s)": [2.54], "O23–Al(s)": [1.88]}, "own_bonds_Å": {"Al1–C2": 1.96, "Al1–C6": 1.96, "C10–C14": 1.51, "Al1–O15": 1.86, "C14–O15": 1.44, "C14–C16": 1.44, "C16–C18": 1.48, "C18–C19": 1.52, "Al1–O23": 1.87, "C18–O23": 1.46}, "bader_charge_e": -1.19, "bader_charges_e": {"Al1": 2.39, "C2": -0.7, "C6": -0.71, "C10": 0.04, "C14": 0.33, "O15": -1.4, "C16": -0.11, "C18": 0.3, "C19": 0.04, "O23": -1.4}, "work_function_eV": {"clean": 5.02, "with_it": 4.6}, "d_band_centre_of_the_bonded_atoms_when_clean_eV": -1.62, "largest_move_of_a_slab_atom_Å": 0.25, "wavenumbers_cm-1": "78 80 95 112 132 146 165 178 186 190 221 227 247 252 273 288 297 317 369 412 442 495 516 535 555 569 602 603 662 664 687 707 761 767 900 917 987 1002 1012 1026 1108 1161 1195 1208 1224 1292 1348 1354 1367 1383 1400 1409 1410 1417 1424 1427 2579 2874 2919 2924 2931 2937 2988 2991 2999 3000 3002 3018 3033", "poses_and_their_eV_above_it_on_the_structures_mesh": [["C to 1 Rh (×2); O to 1 Al (×2); C to 1 Al and 1 Rh", 0.0], ["Al to 2 Al and 1 Rh; C to 2 Rh; H to 1 Rh; C to 1 Rh (×3); O to 1 Al (×2)", 0.15], ["Al to 2 Al and 1 Rh; C to 1 Al and 1 Rh; H to 1 Al; C to 1 Rh (×3); O to 1 Al (×2)", 0.16], ["H to 1 Rh; C to 1 Rh (×2); O to 1 Al", 0.35]], "structure_Å": "Al1 0.00 0.00 2.99; C2 0.35 -0.64 4.81; H3 0.96 -1.55 4.88; H4 0.89 0.15 5.38; H5 -0.58 -0.83 5.36; C6 -0.93 1.71 2.77; H7 -1.98 1.65 3.09; H8 -0.98 2.18 1.74; H9 -0.43 2.50 3.36; C10 3.45 -1.34 2.78; H11 3.91 -2.33 2.79; H12 4.17 -0.62 2.35; H13 3.24 -1.02 3.82; C14 2.15 -1.34 2.00; O15 1.58 -0.01 2.01; C16 1.32 -2.51 2.02; H17 1.81 -3.39 2.46; C18 -0.15 -2.64 1.92; C19 -0.81 -3.49 2.99; H20 -0.67 -3.02 3.98; H21 -0.36 -4.49 3.02; H22 -1.88 -3.60 2.80; O23 -0.75 -1.31 1.89; Rh(s) 2.05 -2.09 -0.04; Al(s) 1.86 0.61 0.20; Al(s) -0.71 -1.04 0.02; Rh(s) -0.43 -3.63 -0.04"}, "run_times": ["a search for a fragment's poses with the learned potential PET-MAD (135 atoms): 1,723 s on 16 vCPUs (Intel Xeon).", "relaxations with a learned potential, and not DFT (135 atoms): 25 s on one shared H100.", "rev-vdW-DF2 relaxation of a slab, 5 runs (112 to 135 atoms): 67 to 550 s each on 16 vCPUs (AMD EPYC, Intel Xeon).", "rev-vdW-DF2 single point on a slab, with a search for lower electronic states, 3 runs (112 to 135 atoms): 44 to 496 s each on 16 vCPUs (AMD EPYC).", "r²SCAN+rVV10 single point on a slab, with a search for lower electronic states, 2 runs (112 to 135 atoms): 207 to 302 s each on 16 vCPUs (AMD EPYC, Intel Xeon).", "optB88-vdW single point on a slab, with a search for lower electronic states, 2 runs (112 to 135 atoms): 46 to 58 s each on 16 vCPUs (AMD EPYC).", "RPBE single point on a slab, with a search for lower electronic states, 2 runs (112 to 135 atoms): 45 to 118 s each on 16 vCPUs (AMD EPYC, Intel Xeon).", "rev-vdW-DF2 force constants of an adsorbate by finite differences in the DFT code, 4 runs (135 atoms): 662 to 1,321 s each on 16 vCPUs (AMD EPYC)."]}